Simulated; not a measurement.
{"formula": "Sm3SbO7", "space_group": "Cmcm", "property": "relaxed structure and formation energy", "method": {"name": "r²SCAN", "program": "our DFT code", "known_error": "On compounds of trivalent lanthanides with 4f in the core in our tests, it missed measured volumes by 1.5% and five formation enthalpies by 0.1 eV per atom on average. Its competing phases and elements may have used one too. Put on one zero, their energies agreed within 0.13 meV per atom in nine of ten, but about one magnetic run in fifty ended in another state."}, "notes": ["A learned potential took the relaxation's first steps, and DFT finished it. No distortion of lower symmetry was looked for, except any that an order of spins or orbitals brings, so the crystal may be unstable against one.", "The values with spin–orbit coupling rest on a further run, with no atom moved. All the others leave it out. In our tests on six compounds, our DFT code and VASP differed by 0.01 eV per atom on average in the coupling's effect on the formation energy.", "The hull is built from a list of measured and predicted phases of these elements, in the same method. Most of those were relaxed by a learned potential and then loosely by DFT, which in a few left the potential's cell as it was.", "A label such as Sm1 counts that element's sites, in the structure's order.", "The formation energy is relative to rhombohedral Sm, rhombohedral Sb and O₂ molecules.", "Sm is calculated as trivalent, with its 4f electrons held in the core, so their moment and levels are left out. Its PAW file is pslibrary's, regenerated with an added f projector that was set by agreement with VASP.", "Holding 4f in the core leaves false steps in formation energy from one lanthanide to the next. In our tests against measurement, and relative to La₂O₃, the sesquioxides in plain r²SCAN are bound too weakly by 0.4 eV for each Pr, 0.25 for Nd and 0.1 for Sm, and too strongly by up to 0.1 for Tb to Er and 0.2 for Tm. Gd's and Lu's, with 4f in the valence, are 0.15 and 0.2 too weak on that scale. The steps are smaller in alloys. The energy above the hull mostly cancels these steps. A frozen 4f shell overstates the lanthanides' contraction. In our r²SCAN tests against measured cells, insulators' volumes were typically 2% too large with Pr or Nd and 1 to 2% too small with Dy to Tm, against 0.5% too large with Y, La or Lu. Sm's empty 4f level may really lie below the conduction band, and narrow the gap.", "The gap in r²SCAN is usually too narrow, unless a real 4f level lies inside it.", "Its values with spin–orbit coupling are our DFT code's without it, plus the changes that VASP finds in r²SCAN, since our DFT code can't add it with our PAW files that hold 4f electrons in the core."], "values": {"formation_energy_eV_per_atom": -3.175, "energy_above_hull_meV_per_atom": 0, "band_gap_eV": 3.57, "gap_is_direct": false, "least_direct_gap_eV": 3.86, "density_g_per_cm3": 7.36, "volume_Å3_per_atom": 14.04, "magnetic_order_without_4f_moments": "none", "formation_energy_with_spin_orbit_eV_per_atom": -3.164, "band_gap_with_spin_orbit_eV": 3.56, "least_direct_gap_with_spin_orbit_eV": 3.86, "dimensions_of_bonding": 3, "is_polar": false, "nearest_neighbours_Å": {"Sb–O": 1.98, "Sm–O": 2.26}, "neighbours": {"Sm1": "8 O (2 at 2.36, 2 at 2.39 and 4 at 2.68 Å) [distorted SmO₈ cube]", "Sm2": "7 O at 2.26 to 2.54 Å", "Sb": "6 O (4 at 1.98 and 2 at 2.02 Å) [SbO₆ octahedron, angles 83 to 97°]", "O1 and O3": "4 Sm at 2.26 to 2.39 Å", "O2": "2 Sb at 2.02 Å (140° apart) and 2 Sm at 2.54 Å", "O4": "1 Sb at 1.98 Å and 3 Sm (1 at 2.35, 1 at 2.45 and 1 at 2.68 Å)"}, "shortest_distances_of_other_pairs_Å": {"Sm–Sm": 3.54, "Sm–Sb": 3.61, "Sb–Sb": 3.81}, "lowest_mixture_of_other_formulas": [{"formula": "SmSbO4", "space_group": "P2_1/c", "share_of_atoms": 0.545, "formation_energy_eV_per_atom": -2.592, "structure_is_from": "the Materials Project"}, {"formula": "Sm2O3", "space_group": "Ia-3", "share_of_atoms": 0.455, "formation_energy_eV_per_atom": -3.729, "structure_is_from": "the Materials Project"}], "energy_above_that_mixture_meV_per_atom": -66}, "structure": {"cell": {"a": 7.566, "b": 10.726, "c": 7.614}, "sites": [["Sm", "4a", 0, 0, 0], ["Sm", "8g", 0.2338, 0.2667, 0.25], ["Sb", "4b", 0, 0.5, 0], ["O", "4c", 0, 0.1353, 0.25], ["O", "4c", 0, 0.4362, 0.25], ["O", "4c", 0, 0.8703, 0.25], ["O", "16h", 0.1925, 0.3772, 0.5289]], "relaxed_in": "r²SCAN", "before_relaxation": {"source": "a calculated one from the Materials Project", "space_group": "Cmcm", "cell": {"a": 7.567, "b": 10.735, "c": 7.614}, "sites": [["Sm", "4a", 0, 0, 0], ["Sm", "8g", 0.234, 0.2665, 0.25], ["Sb", "4b", 0, 0.5, 0], ["O", "4c", 0, 0.1353, 0.25], ["O", "4c", 0, 0.4364, 0.25], ["O", "4c", 0, 0.8702, 0.25], ["O", "16h", 0.1925, 0.3772, 0.5289]]}}, "notes_on_the_results": {"notes": ["Through its 8 O, Sm1 shares edges with 10 Sm and 2 Sb. Through its 7 O, Sm2 shares edges with 7 Sm and 2 Sb, and corners with 1 Sm and 2 Sb. Through its 6 O, Sb shares edges with 6 Sm, and corners with 4 Sm and 2 Sb (Sb–O–Sb 140°).", "Another structure of this formula, one built by analogy with a form of Gd₃SbO₇, in space group P-1, lies 7 meV per atom above the crystal.", "The relaxed crystal is itself among the listed phases, one from the Materials Project, and the Materials Project or the COD lists a sample in its space group.", "No moments survive from a start with parallel spins.", "The band gap is indirect, from the zone-boundary point k = (0, 1, 0) to Γ. The least direct gap lies at a point near k = (0, 0.11, 0). Here k is in the reciprocal axes of the conventional cell.", "In VASP's r²SCAN, the gap with spin–orbit coupling is 3.56 eV, against 3.56 eV without it."]}, "run_times": {"relaxation_and_ground_state": ["The learned potential PET-OMat, first guess at the structure, which DFT may not use (22 atoms): 9 s on 4 vCPUs (AMD EPYC).", "Our DFT code, r²SCAN single point, 2 runs (22 atoms): 24 s (36 k-points, spin-polarised) and 24 s (128 k-points) on 4 vCPUs (AMD EPYC).", "Our DFT code, r²SCAN relaxation (22 atoms, 36 k-points, 5 steps): 12 s on 16 vCPUs (AMD EPYC).", "Our DFT code, r²SCAN single point with band energies (22 atoms, 36 k-points, bands at 53 k-points): 10 s on 16 vCPUs (AMD EPYC).", "Our DFT code, r²SCAN single point with band energies, 2 runs (22 atoms, 36 k-points): 14 s (bands at 10 k-points) and 16 s (bands at 8 k-points) on 4 vCPUs (AMD EPYC)."]}}